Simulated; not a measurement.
{"formula": "Cs3Hg2Br7", "space_group": "Cmmm", "property": "effective masses", "method": {"name": "r²SCAN+rVV10 without spin–orbit coupling or phonons, as the bare bands' conductivity masses, averaged over each edge's carriers at 300 K", "program": "The DFT code and BoltzTraP2 26.3.1"}, "notes": ["A carrier's mass is the harmonic mean over directions.", "The distance to the next band is the least at one k-point, among the states within 0.1 eV of the edge.", "Spin–orbit coupling on its heavy atoms can change the masses markedly.", "Coordinates of k are in the reciprocal axes of the conventional cell."], "caution": "Some of these results are doubtful; see the notes after them.", "values": {"electron_mass_mₑ": 0.28, "electron_masses_by_direction_mₑ": {"along a": 0.23, "along c": 0.29, "along b": 0.35}, "electron_density_of_states_mass_mₑ": 0.27, "effective_density_of_conduction_states_at_300_K_per_cm3": 3.6e+18, "conduction_bottom_at": "Γ", "distance_to_the_next_conduction_band_eV": 1.69, "hole_mass_mₑ": 0.94, "hole_masses_by_direction_mₑ": {"along c": 0.39, "along b": 1.9, "along a": 7.0}, "hole_density_of_states_mass_mₑ": 3.1, "effective_density_of_valence_states_at_300_K_per_cm3": 1.4e+20, "valence_top_at": "near k = (0.24, 0, 0.5)", "distance_to_the_next_valence_band_eV": 0.04}, "structure": {"cell": {"a": 5.668, "b": 27.135, "c": 5.505}, "sites": [["Cs", "2a", 0, 0, 0], ["Cs", "4i", 0, 0.186, 0], ["Hg", "4j", 0, 0.3962, 0.5], ["Br", "2c", 0.5, 0, 0.5], ["Br", "4i", 0, 0.402, 0], ["Br", "4j", 0, 0.0971, 0.5], ["Br", "4j", 0, 0.2966, 0.5]], "relaxed_in": "r²SCAN+rVV10", "starting_structure": "a calculated one from the Alexandria database"}, "ground_state": {"method": "r²SCAN+rVV10", "program": "dft", "energy_above_hull_meV_per_atom": 14, "magnetic_order": "none"}, "notes_on_the_results": {"notes": ["HSE06 puts the valence top at zone-boundary point k = (0, 0, 0.5), so the holes' masses may differ from these.", "The gap of these bands, 0.24 eV, is well under HSE06's with spin–orbit coupling, 0.66, so a light band's mass is probably too light.", "The remaining notes are on the crystal's structure and ground state.", "In r²SCAN+rVV10, a gap as narrow as this crystal's is often half the real one, or less."], "on_the_method": {"known_error": "These bands' gap is far from HSE06's, which our tests don't cover, and a light band's mass can then be off by a factor of two or more."}}, "run_times": {"this_property": ["r²SCAN+rVV10 single point with band energies, 6 runs (12 atoms, 60 k-points): from 14 s (bands at 35 k-points) to 59 s (bands at 241 k-points) on 16 vCPUs (Intel Xeon), summing to 3.5 min.", "r²SCAN+rVV10 single point with band energies (12 atoms, 60 k-points, bands at 1 k-point): 16 s on 4 vCPUs (Intel Xeon).", "BoltzTraP2, band interpolation and Boltzmann transport (12 atoms, 4 bands, 671 irreducible k-points): 11 s on 4 vCPUs (AMD EPYC).", "Together these used 57 vCPU-minutes."]}}